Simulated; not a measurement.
{"formula": "SrPtIn", "space_group": "Pnma", "property": "plasma frequency and Fermi velocity", "method": {"name": "r²SCAN", "program": "The DFT code and BoltzTraP2 26.3.1", "known_error": "In our tests on 28 metals, its plasma frequencies missed the measured ones by 13% in the median and were mostly too high, most of all in the magnets Fe and FeSn, at 1.7 and 2.6 times the measured."}, "notes": ["BoltzTraP2 interpolated the bands from 822 irreducible k-points. The sums over the Fermi surface are at 300 K, without spin–orbit coupling. The plasma frequency is Drude's, unscreened. All electrons are taken to have one mean free path λ, which isn't calculated. Correlations that make electrons heavier are left out."], "values": {"plasma_frequency_eV": 3.89, "rms_fermi_velocity_1e5_m_per_s": 5.48, "resistivity_times_mean_free_path_1e-16_ohm_m2": 19.1, "lowest_plasma_frequency_eV": 3.4, "highest_plasma_frequency_eV": 4.69, "resistivity_times_mean_free_path_along_best_axis_1e-16_ohm_m2": 12.8, "resistivity_times_mean_free_path_along_worst_axis_1e-16_ohm_m2": 27.9}, "structure": {"cell": {"a": 7.622, "b": 4.531, "c": 8.513}, "sites": [["Sr", "4c", 0.0304, 0.25, 0.1786], ["Pt", "4c", 0.2784, 0.25, 0.8795], ["In", "4c", 0.1463, 0.25, 0.5654]], "relaxed_in": "r²SCAN", "starting_structure": "a calculated one from the Materials Project"}, "ground_state": {"method": "r²SCAN", "program": "dft", "energy_above_hull_meV_per_atom": 0, "magnetic_order": "none"}, "notes_on_the_results": {"notes": ["The plasma frequency is 4.69 eV along b, 3.45 along a and 3.40 along c, with a root mean square of 3.89.", "The resistivity times λ is 12.8 × 10⁻¹⁶ Ω m² along b, 23.3 along a and 27.9 along c, with a harmonic mean of 19.1."]}, "run_times": {"this_property": ["r²SCAN single point with band energies, 7 runs (12 atoms, 168 k-points): from 10 s (bands at 60 k-points) to 55 s (bands at 822 k-points) on 16 vCPUs (AMD EPYC), summing to 3.5 min.", "BoltzTraP2, band interpolation and Boltzmann transport, 4 runs (12 atoms, 7 bands): from 4 s (60 irreducible k-points) to 7 s (822 irreducible k-points) on 4 vCPUs (Intel Xeon), summing to 22 s.", "Together these used 57 vCPU-minutes."]}}